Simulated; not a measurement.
{"formula": "ZnTe", "space_group": "F-43m", "property": "sound speeds, the Debye temperature, and rough estimates of the thermal conductivity", "method": {"name": "Christoffel's equation for sound, starting from the crystal as relaxed in OFR2", "program": "VASP 6.6.1", "run_in": "OFR2", "by_quantity": ["Debye temperature, longitudinal speed of sound, transverse speed of sound: OFR2, from the elastic constants"], "in_general": "The elastic constants, from strained cells in the ground state's own method, give the speeds and the Debye temperature. Cahill's model gives the conductivity of a glass, and Slack's formula a rough one for the crystal, with no scattering calculated and the anharmonicity guessed from Poisson's ratio. In our test on 51 measured crystals, with r²SCAN's elastic constants, Slack's was typically off by a factor of 2.6, either way. The ground state's own program gives the stresses. Our own scripts fit the elastic constants to them, and apply the published formulas."}, "values": {"longitudinal_sound_speed_of_a_polycrystal_in_km/s": 3.76, "shear_sound_speed_of_a_polycrystal_in_km/s": 2.07, "Debye_mean_of_the_sound_speeds_in_km/s": 2.28, "highest_sound_speed_in_any_direction_in_km/s": 4.01, "lowest_sound_speed_in_any_direction_in_km/s": 1.66, "acoustic_impedance_of_a_polycrystal_in_MRayl": 21.7, "Debye_temperature_from_the_elastic_constants_in_K": 224, "least_lattice_thermal_conductivity_at_300_K_by_Cahill's_model_in_W/(m_K)": 0.46, "lattice_thermal_conductivity_at_300_K_by_Slack's_formula_in_W/(m_K)": 7.7}, "structure": {"cell": {"a": 6.058}, "sites": [["Zn", "4a", 0, 0, 0], ["Te", "4c", 0.25, 0.25, 0.25]], "relaxed_in": "OFR2", "starting_structure": "a measured one from the Crystallography Open Database"}, "notes_on_the_results": {"notes": ["Sound, from the elastic constants by VASP's OFR2: in a polycrystal 3.76 km/s lengthwise and 2.07 in shear, from a bulk modulus of 48.8 GPa, a shear modulus of 24.6 GPa and a density of 5.77 g/cm³. Its acoustic impedance is 21.7 MRayl.", "The three waves' speeds in km/s are 3.49, 2.39 and 2.39 along a. Over all directions they range from 1.66 to 4.01.", "Debye temperature: 224 K, from a mean speed of 2.28 km/s, which is over the single crystal's directions and weights the slowest waves most.", "Cahill's model gives 0.46 W/(m K) at 300 K for the conductivity that its lattice would have as a glass, which is roughly the least that it could have.", "Slack's formula gives 7.7 W/(m K) at 300 K, for 2 atoms in the primitive cell and a Grüneisen parameter of 1.68, which is only guessed from Poisson's ratio, 0.28. No scattering of phonons was calculated."]}, "run_times": {"this_calculation": ["The learned potential PET-OMat, finite-difference Hessian to precondition DFT's relaxation, 2 runs (2 atoms): 8 to 10 s each on 4 vCPUs (AMD EPYC).", "VASP, OFR2 relaxation in a fixed cell for the elastic constants, 2 runs (2 atoms, 7×7×7 k-mesh, 3 steps): 72 to 75 s each on 4 vCPUs (Intel Xeon).", "Together these used 11 vCPU-minutes."]}}